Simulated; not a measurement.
{"property": "capture of carriers at a defect's level", "host": "tetragonal SrTiO₃", "formula": "SrTiO3", "space_group": "I4/mcm", "defect": "Ir on a site of Ti", "symbol": "Ir_Ti", "level": "(+2/+1)", "series": ["Capture at the levels of Ir_Ti in tetragonal SrTiO₃", "Capture at the (+2/+1) level of Ir_Ti in tetragonal SrTiO₃, alone and with a neighbouring defect", "Capture at the (+2/+1) level of defects on a site of Ti in tetragonal SrTiO₃", "Capture at the (+2/+1) level of Ir on a cation's site, in several hosts"], "method": "Every value is calculated by DFT, and not measured, in our plane-wave PAW DFT code. Each is under its method's name: the screened hybrid HSE06; DD-r²SCAN, which is r²SCAN with a share of 1/ε∞ = 0.177 of unscreened exact exchange; the middle-range hybrid HISS; or plain r²SCAN, whose gap is too narrow. The cell has 130 sites, on r²SCAN's lattice, with one mean-value k-point and smooth cutoffs centred on 510 eV (HSE06 and HISS) and 570 eV (DD-r²SCAN and r²SCAN). Each charge's start came from a search of many sites, shapes and spins in r²SCAN and HSE06. HSE06 relaxed those starts. To find two states that a downhill path joins, one charge's structure is then given the other charge and relaxed. Each method relaxed both states at those spins, and followed each along the line through the minima, with closed shells kept unpolarised. Lower electronic states were searched for at both minima's structures, and not at the other points. The points take a looser SCF tolerance than the default, which moved a test's energy by under 0.2 meV. Where the carrier leaves its orbital on the defect, the difference of the two curves is extended as a straight line. Levels have Kumagai and Oba's correction (Phys. Rev. B 89, 195205), and count from that method's own band edges. The ions beyond the cell are added, as a second vibration that a point charge displaces, to the relaxation energies, Huang–Rhys factors, light, barriers and cross-sections. Cross-sections follow Alkauskas, Yan and Van de Walle (Phys. Rev. B 90, 075202), on each method's anharmonic curves. All take HSE06's electron–phonon coupling with the bands within 26 meV of the edge, uncorrected for the cell's charge, and a point charge's Sommerfeld factor at HSE06's harmonic mean mass. That analysis is by our own code. There is no spin–orbit coupling, dispersion term, vibrational entropy or narrowing of the gap by vibrations.", "lab_check": {"result": "This kind missed most of the marks that were set before it was compared with measurements. Only its levels passed. The figures are HSE06's, mostly for Si, Ge and GaN, and no gate oxide or silicon nitride was checked.", "levels": "Passed in HSE06 and DD-r²SCAN, and missed in the other two. 55 of 57 were found, and missed by 0.13 eV on average (10% of the gap), and by up to 0.67. DD-r²SCAN's missed by 0.13, HISS's by 0.18 and r²SCAN's by 0.28. Differences within a host missed by 0.14 eV, which is 90% of their mean size, though those over 0.2 eV had the right sign in 93% of pairs. The only three in oxides (Ga₂O₃ and ZnO) were all about 0.4 eV too shallow (34 to 71% of their depth). HSE06's gaps of GaN and AlN are 8% too narrow, and the other hybrids' 5 to 16% too wide. Oxides' gaps may be further off.", "relaxation_energies": "Missed. 20 were too large by 0.17 eV on average (53% of the measured mean), as an offset and not a factor, and the other hybrids' were larger still. In GaN about 0.07 eV of that comes from how the measured ones are defined. Changes within a host were good to 28%, and those over 0.1 eV had the right sign in 96% of pairs. Ten phonon energies were 37% too low, largely as they leave out the ions beyond the cell.", "light": "Missed. All 16 energies were too low, by 0.45 eV on average (17%; DD-r²SCAN's missed by 12% and HISS's by 11%) and by up to 1.3 in ZnO, though changes over 0.2 eV within a host all had the right sign. Ten widths in GaN were within 11% on average, but their order was unreliable.", "cross_sections": "Missed badly. 30 of 44 got a value. The 16 that release under three times their relaxation energy were off by a median factor of 10, and by up to 10⁵. The other 14 were off by a median factor of about 6,000, and by up to 10¹⁰ or more, nearly all too low, as were all 7 at attractive centres.", "barriers": "Missed. The cross-sections' own had a value for only 11, which missed by 0.02 eV on average, or as much as their size. Of the 16 classical barriers on the curves, 8 were under 0.1 eV, and the rest were 0.12 to 2.3 eV. So a high barrier or a small cross-section here doesn't show that the real capture is slow."}, "known_error": "A random sample, of 69 levels of 25 defects, was repeated in HSE06 in a cell about twice as large, at one k-point. In gaps over 2 eV the levels moved by 0.3% of the gap on average, the relaxation energies by 1.5% of their mean and the barriers by 5% of theirs. In narrower gaps those were 1.3%, 7% and 27%, the last mostly in a few cases. Cross-sections typically moved under twofold, but at worst by over 10⁵ (in Ge). By the later, fuller set of those repeats, about one in nine distances between the minima, and one in seven Huang–Rhys factors, moved by 10% or more. Searching 26 crossings in all coordinates changed their barriers by about 20% of their mean, and lowered 5 by over 0.1 eV. In a small cell, VASP's HSE06 repeated 172 sums of the two relaxation energies to 0.3% of their mean in the wider gaps, and to 0.5% in the narrower. In one more it ended in another electronic state, and was 55% higher. A barrier that rests on an extended curve is rough. Searching 47 defects again, with three times the random moves, found a state that was over 0.1 eV lower at 5 of their 154 stable charges (3%), all in oxides.", "definitions": "Q is the mass-weighted distance along the straight line from the higher charge's minimum (x = 0) to the lower's (x = 1). A charge's relaxation energy is its energy at the other's structure above its own minimum. Its phonon energy is from the cell's curvature along Q about that minimum, and its Huang–Rhys factor counts the phonons in its relaxation. A barrier on the curves is the least classical energy at which the two states meet, with the carrier at its band's edge. Tunnelling or a crossing off the line can make a real activation energy far lower, and a repulsive centre's field adds to it. Marcus's is (released − λ)²/4λ, for the mean relaxation energy λ, where the two are within twofold. A capture is inverted if it releases more than the final charge's relaxation energy. Light's energies are vertical ones, between the level and that band's edge. They're given where they lie in the gap and both charges keep the carrier on the defect, and don't show that it glows. A width is at half height, for a Gaussian. It takes one vibration along the line for all those in the cell, and so is narrower than they would give wherever soft and stiff ones both take part. A cross-section is for direct capture by many phonons alone, into one final structure, and is the coefficient over √(3kT/m), with the density-of-states mass. It leaves out capture through excited or hydrogen-like states, other vibrations, Auger capture and light, so a real one can be far larger. The carrier is taken to be in its band, though many oxides trap holes by themselves. A host's atom between the sites, with an empty site beside it, has sometimes just swung aside by about 1 Å, with its bonds whole. A small v is a vacancy.", "notes_with_values_in_HSE06_unless_they_name_another_method": ["This host has a very soft polar vibration, so its values depend more than most on the cell and the lattice.", "Some of these results are doubtful; see the notes after them."], "band_gap_eV": {"HSE06": 3.35, "DD-r²SCAN": 3.75, "HISS": 4.06, "r²SCAN": 2.3}, "level_above_valence_band_eV": {"HSE06": 1.28, "DD-r²SCAN": 1.49, "HISS": 1.5, "r²SCAN": 0.87}, "distance_between_the_minima_u½Å": {"HSE06": 1.65, "DD-r²SCAN": 1.61, "HISS": 1.6, "r²SCAN": 1.59}, "longest_move_of_an_atom_Å": {"HSE06": 0.08, "DD-r²SCAN": 0.08, "HISS": 0.08, "r²SCAN": 0.07}, "part_of_each_relaxation_energy_from_ions_beyond_the_cell_eV": 0.31, "states": [{"charge": 2, "net_spin_μB": 3, "structure_in_HSE06": "One Ir lies on a 6-fold site of Ti, with 6 O at 1.89 to 1.91 Å.", "relaxation_energy_eV": {"HSE06": 0.86, "DD-r²SCAN": 0.87, "HISS": 0.95, "r²SCAN": 0.74}, "phonon_energy_meV": {"HSE06": 41, "DD-r²SCAN": 43, "HISS": 46, "r²SCAN": 38}, "Huang_Rhys_factor": {"HSE06": 17.0, "DD-r²SCAN": 16.0, "HISS": 17.0, "r²SCAN": 15.0}}, {"charge": 1, "net_spin_μB": 2, "structure_in_HSE06": "One Ir lies on a 6-fold site of Ti, with 6 O at 1.88 to 1.98 Å.", "relaxation_energy_eV": {"HSE06": 0.89, "DD-r²SCAN": 0.89, "HISS": 0.98, "r²SCAN": 0.75}, "phonon_energy_meV": {"HSE06": 44, "DD-r²SCAN": 45, "HISS": 48, "r²SCAN": 40}, "Huang_Rhys_factor": {"HSE06": 17.0, "DD-r²SCAN": 16.0, "HISS": 17.0, "r²SCAN": 14.0}}], "electron_capture": {"reaction": "Ir_Ti(+2) + e⁻ → Ir_Ti(+1)", "centre": "attractive", "energy_released_eV": {"HSE06": 2.07, "DD-r²SCAN": 2.26, "HISS": 2.56, "r²SCAN": 1.43}, "barrier_rests_on_an_extended_curve_in": "HSE06, DD-r²SCAN, HISS and r²SCAN", "Marcus's_barrier_eV": {"HSE06": 0.41, "DD-r²SCAN": 0.54, "HISS": 0.66, "r²SCAN": 0.16}, "emitted_light_eV": {"HSE06": 1.18, "DD-r²SCAN": 1.37, "HISS": 1.58, "r²SCAN": 0.68}, "its_width_at_0_K_eV": {"HISS": 0.58}, "absorbed_light_that_frees_the_carrier_eV": {"HSE06": 2.94, "DD-r²SCAN": 3.13, "HISS": 3.51, "r²SCAN": 2.17}, "doubts_on_the_cross_section": "An attractive centre often captures much faster through its hydrogen-like states.", "direct_multiphonon_cross_section_at_300_K_cm²": {"HSE06": 8.6e-19, "DD-r²SCAN": 8.6e-20, "HISS": 1.1e-20, "r²SCAN": 9e-17}, "its_range_among_the_hybrids_in_decades": 1.9, "in_HSE06": {"coupling_eV_per_u½Å": 0.015, "coupling_taken_at": "Ir_Ti(+1)", "Sommerfeld_factor_at_300_K": 1.4, "coefficient_at_300_K_cm³_per_s": 9.8e-12, "cross_section_cm²": {"150 K": 5e-19, "450 K": 2.1e-18}, "its_activation_energy_near_300_K_eV": 0.04}}, "hole_capture": {"reaction": "Ir_Ti(+1) + h⁺ → Ir_Ti(+2)", "centre": "repulsive", "energy_released_eV": {"HSE06": 1.28, "DD-r²SCAN": 1.49, "HISS": 1.5, "r²SCAN": 0.87}, "barrier_rests_on_an_extended_curve_in": "r²SCAN", "barrier_on_the_curves_eV": {"HSE06": 0.05, "HISS": 0.09, "r²SCAN": 0.01}, "Marcus's_barrier_eV": {"HSE06": 0.05, "DD-r²SCAN": 0.11, "HISS": 0.07, "r²SCAN": 0.01}, "emitted_light_eV": {"HSE06": 0.42, "DD-r²SCAN": 0.62, "HISS": 0.55, "r²SCAN": 0.13}, "absorbed_light_that_frees_the_carrier_eV": {"HSE06": 2.17, "DD-r²SCAN": 2.38, "HISS": 2.48, "r²SCAN": 1.62}, "doubts_on_the_cross_section": "With the coupling at Ir_Ti(+2) instead, HSE06 gives 2.3e-15 cm², though that coupling may be another orbital's.", "direct_multiphonon_cross_section_at_300_K_cm²": {"HSE06": 2.1e-17, "DD-r²SCAN": 8.1e-18, "HISS": 1.2e-17}, "its_range_among_the_hybrids_in_decades": 0.4, "in_HSE06": {"coupling_eV_per_u½Å": 0.016, "coupling_taken_at": "Ir_Ti(+1)", "Sommerfeld_factor_at_300_K": 0.77, "coefficient_at_300_K_cm³_per_s": 1.4e-10, "cross_section_cm²": {"150 K": 1.8e-17, "450 K": 2.4e-17}, "its_activation_energy_near_300_K_eV": 0.01}}, "agreement_between_methods": {"the_level_lies": {"in the gap's lower half": "HSE06, DD-r²SCAN, HISS and r²SCAN"}, "the_lower_barrier_on_the_curves_is": {"the hole's": "HSE06, DD-r²SCAN, HISS and r²SCAN"}, "the_electron's_capture_is": {"inverted": "HSE06, DD-r²SCAN, HISS and r²SCAN"}, "the_hole's_capture_is": {"inverted": "HSE06, DD-r²SCAN, HISS and r²SCAN"}, "range_of_λ_among_the_hybrids_as_percent_of_its_mean": 10}, "atoms_in_HSE06": {"orbital_that_takes_the_carrier": "By Löwdin's projections at x = 0.5 and one k-point, which can make like atoms differ, it has 47% on Ir1 (mostly d), 11% on O1 (mostly p), 11% on O2 (mostly p), 9% on O6 (mostly p) and 8% on O5 (mostly p), and 1% on the half of the atoms that is furthest from the defect.", "bonds_and_near_distances_that_change_most_Å_from_+2_to_+1": ["Ti2–O5 2.081 → 1.936", "Ti1–O6 2.071 → 1.938", "O1–Ti4 2.133 → 2.012", "Ti3–O2 2.116 → 1.997", "O7–Ti2 1.863 → 1.962", "O7–Ti5 2.008 → 1.922"], "columns": "atom | place at x = 0, in Å from the defect's middle | move to x = 1, in Å | moments at x = 0 and 1, in μB | Bader charges likewise", "nearest_atoms": ["Ir1 | 0.00 0.00 0.00 | 0.00 0.00 0.00 | 1.58 1.15 | 2.38 2.14", "O1 | 0.00 -0.09 1.89 | 0.00 0.01 0.07 | 0.22 0.06 | -1.17 -1.25", "O2 | -1.41 -1.27 -0.09 | -0.05 -0.04 0.02 | 0.21 0.06 | -1.17 -1.24", "O3 | -1.26 1.42 0.05 | 0.01 -0.01 -0.01 | 0.21 0.26 | -1.18 -1.18", "O4 | 1.29 -1.41 -0.06 | -0.01 0.01 0.00 | 0.19 0.24 | -1.19 -1.19", "O5 | 0.02 0.09 -1.91 | -0.01 -0.01 -0.07 | 0.18 0.04 | -1.19 -1.25", "O6 | 1.43 1.27 0.06 | 0.05 0.04 0.00 | 0.18 0.04 | -1.20 -1.25", "Sr1 | 2.75 0.00 -1.95 | -0.01 0.00 0.00 | 0.01 0.01 | 1.65 1.64", "Sr2 | -0.03 -2.80 -1.94 | -0.01 0.01 0.00 | 0.01 0.01 | 1.65 1.65", "Sr3 | -0.04 2.80 -1.95 | 0.00 -0.01 0.00 | 0.01 0.01 | 1.65 1.64", "Sr4 | 2.75 -0.01 2.02 | -0.02 0.01 0.00 | 0.01 0.01 | 1.65 1.64", "Sr5 | -2.82 0.01 -1.95 | 0.01 -0.02 0.02 | 0.01 0.01 | 1.65 1.64", "Sr6 | -0.03 2.79 2.00 | 0.00 -0.02 0.01 | 0.01 0.01 | 1.65 1.65", "Sr7 | -2.81 -0.02 2.00 | 0.02 0.00 0.00 | 0.01 0.01 | 1.65 1.65", "Ti1 | 2.77 2.85 0.06 | -0.05 -0.05 0.00 | 0.00 0.00 | 2.40 2.41", "Ti2 | -0.04 0.02 -3.99 | -0.02 -0.02 0.08 | 0.00 0.00 | 2.41 2.41", "Ti3 | -2.82 -2.83 0.06 | 0.04 0.04 0.01 | 0.00 0.00 | 2.40 2.41", "Ti4 | -0.06 -0.01 4.02 | 0.00 0.00 -0.05 | 0.00 0.00 | 2.40 2.40", "Ti5 | -0.06 -0.01 -7.86 | 0.00 -0.01 0.06 | 0.00 0.00 | 2.42 2.41", "O7 | 0.01 -0.07 -5.85 | 0.00 0.01 -0.02 | 0.00 0.00 | -1.32 -1.34"]}, "curves_in_HSE06": {"columns": "x | Q in u½Å | the cell's energy in eV above its own minimum, of Ir_Ti(+2) | of Ir_Ti(+1). Brackets mark a point that the curve leaves out, as one charge's electrons are changing their state there or before it, and a dash one that wasn't obtained.", "points": ["-1.99 | -3.28 | 2.631 | –", "-1.51 | -2.49 | 1.426 | –", "-1.02 | -1.68 | 0.618 | –", "-0.51 | -0.83 | 0.145 | (1.137)", "0.00 | 0.00 | 0.000 | (0.578)", "0.25 | 0.41 | 0.034 | 0.331", "0.50 | 0.82 | 0.137 | 0.150", "0.75 | 1.23 | 0.308 | 0.038", "1.00 | 1.65 | 0.551 | 0.000", "1.48 | 2.44 | 1.236 | 0.154", "1.94 | 3.19 | (1.933) | 0.626", "2.37 | 3.91 | – | 1.431", "2.80 | 4.60 | – | 2.637"]}, "host_crystal": {"primitive_cell_Å": ["-5.5178 0.0000 0.0000", "0.0000 -5.5178 0.0000", "2.7589 2.7589 3.9129"], "supercell_matrix": [[-2, 1, 0], [-1, -1, 1], [2, 1, 3]], "nearest_image_Å": 12.3, "means_over_directions_in_r²SCAN": {"optical_permittivity": 5.65, "static_permittivity": 335.0, "mean_longitudinal_optical_phonon_meV": 91}, "masses_of_one_band_and_valley_in_HSE06": {"electron": {"density_of_states": 1.0, "harmonic_mean": 0.59}, "hole": {"density_of_states": 3.2, "harmonic_mean": 1.2}}}, "notes_on_the_results": {"notes_with_values_in_HSE06_unless_they_name_another_method": ["In HSE06, DD-r²SCAN and r²SCAN the carrier changes its orbital on the defect between the minima. The curves keep to one orbital, so barriers beyond that change are less sure.", "In the search for starts, HSE06's perfect cell of this host gained energy by distorting, and a defect's two charges may take unequal parts of that gain."]}, "run_times": ["HSE06 relaxation and search for lower electronic states in our DFT code, 3 runs (130 atoms): 25 to 34 s each on one H100.", "HSE06 in our DFT code: both charges' relaxations, the points of both curves, and the searches for lower electronic states (130 atoms): 314 s on one H100.", "HSE06 relaxation of the perfect supercell, and band edges in the primitive cell, in our DFT code (130 atoms): 22 s on one H100.", "HSE06 electron–phonon couplings with the band edges in our DFT code (130 atoms): 139 s on one H100.", "DD-r²SCAN in our DFT code: both charges' relaxations, the points of both curves, and the searches for lower electronic states (130 atoms): 301 s on one H100.", "DD-r²SCAN relaxation of the perfect supercell, and band edges in the primitive cell, in our DFT code (130 atoms): 21 s on one H100.", "HISS in our DFT code: both charges' relaxations, the points of both curves, and the searches for lower electronic states (130 atoms): 333 s on one H100.", "HISS relaxation of the perfect supercell, and band edges in the primitive cell, in our DFT code (130 atoms): 38 s on one H100.", "r²SCAN in our DFT code: both charges' relaxations, the points of both curves, and the searches for lower electronic states (130 atoms): 1,017 s on 32 vCPUs (Intel Xeon 6975P-C).", "r²SCAN relaxation of the perfect supercell, and band edges in the primitive cell, in our DFT code (130 atoms): 24 s on 32 vCPUs (AMD EPYC 9755)."]}